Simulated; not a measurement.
{"formula": "MgCuAgAu", "space_group": "F-43m", "property": "optical response and colour of a metal", "method": {"name": "r²SCAN", "program": "dft", "known_error": "In our tests on 21 metals, its reflectance near 633 nm missed the measured one by 4 percentage points in the median, but by 19 to 28 in copper, TiN and AuAl₂, and in an earlier test by 38 in VN."}, "notes": ["The spectrum is that of independent particles, without local fields or spin–orbit coupling. The free electrons' damping isn't calculated, but taken as 0.1 eV. The transitions between bands are smeared by 0.1 eV, and their lifetimes, which would smooth peaks and dips, are left out.", "A reflectance is a flat surface's at normal incidence, and the colour is that of its mirror reflection in daylight. They and ε are means over polarisations. The film is free-standing and has that mean ε, and the sunlight is AM1.5G. The sphere is far smaller than the wavelength, and a value for a range is a mean over photon energy. The dip is the lowest clear local minimum from 390 to 750 nm, and its place is only rough.", "r²SCAN puts the filled d bands of Cu, Ag and Au too high, so any transitions from them begin too low, in a true metal by some tenths of an eV.", "The lowest plasmon is taken as the first energy at which ε₁ rises through zero with an ε₂ under 2, or under 5 if that zero is sharp."], "values": {"unscreened_plasma_energy_of_free_electrons_eV": 8.58, "lowest_plasmon_eV": null, "interband_onset_eV": null, "reflectance_percent": {"450 nm": 45, "550 nm": 83, "633 nm": 94, "650 nm": 94}, "permittivity_at_633_nm": {"ε1": -16, "ε2": 2.3}, "dip_in_reflectance": {"wavelength_nm": 450, "reflectance_percent": 45}, "interband_ε2": {"0.5 eV": 70, "0.75 eV": 42, "1 eV": 13, "1.25 eV": 5.8, "1.5 eV": 3.1, "2 eV": 1.2, "3 eV": 10, "5 eV": 3.6}, "plasmonic_quality_−ε1/ε2_at_633_nm": 7.2, "colour_CIELAB": {"L*": 92, "a*": 2, "b*": 29, "C*": 29}, "sunlight_absorbed_by_an_opaque_piece_percent": 15, "daylight_through_a_10_nm_film_percent": 57, "absorption_of_a_small_sphere_in_water_um2_per_um3": {"400 to 700 nm": 28, "700 to 1350 nm": 0.72}, "mean_interband_ε2_from_800_to_2500_nm": 25}, "structure": {"cell": {"a": 6.323}, "sites": [["Mg", "4a", 0, 0, 0], ["Cu", "4b", 0.5, 0.5, 0.5], ["Ag", "4c", 0.25, 0.25, 0.25], ["Au", "4d", 0.75, 0.75, 0.75]], "relaxed_in": "r²SCAN", "starting_structure": "a calculated one from the Alexandria database"}, "ground_state": {"method": "r²SCAN", "program": "dft", "energy_above_hull_meV_per_atom": 91, "magnetic_order": "none"}, "notes_on_the_results": {"notes": ["The mean ε₁ first rises through zero at 7.52 eV, but with an ε₂ of 2.2 that is too damped to count as a plasmon. With such a loss a zero counts only if its width is under a fifth of its energy, and this one's width is 6.12 eV. The mean ε has no plasmon up to 23 eV.", "Up to 8 eV, the mean ε₂ of the transitions between bands has local peaks of 80 at 0.6 eV, 10 at 3.0 eV and 4.4 at 5.4 eV. It is already over 1 at 0.3 eV, the lowest energy that is looked at, so no onset is given.", "Between 0.5 and 5 eV, a small sphere of it in water absorbs with its most prominent peak at 4.29 eV, where its cross-section for each volume is 120 μm² per μm³ and ε is −2.4 + 3.4i. The sphere's plasmon needs ε₁ near −3.5 and a small ε₂."]}, "run_times": {"this_property": ["r²SCAN single point with independent-particle optics (4 atoms, 1,024 k-points, 55 bands, k·p interpolation between the k-points): 16 s on 4 vCPUs (AMD EPYC)."]}}